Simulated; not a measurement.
{"property": "core-level binding energies and their shifts (XPS)", "surface": "bare TiN(100)", "species": "What this step leaves on the surface.", "step": "Dissociative adsorption, on bare TiN(100): AlMe₂(OiPr) monomer dissociates at its bond to Me", "equation": "AlMe₂(OiPr) → AlMe(OiPr)* + Me*", "notation": "A star marks what is bound to the surface. Me is methyl and OiPr is isopropoxo. AlMe₂(OiPr) arrives as a monomer. Such compounds can form dimers or chains, and the energies leave out what it takes to part those.", "molecules": ["AlMe₂(OiPr), isopropoxodimethylaluminium (DMAI)"], "structure_from": "r²SCAN+rVV10 in our DFT code relaxed it, after a search with a learned potential. Nothing here shows that the step occurs, and the product may have lower forms.", "series": ["Core levels after a step on several surfaces: AlMe₂(OiPr) monomer dissociates at its bond to Me, changing the surface", "Core levels after a step on bare TiN(100): a precursor of Al dissociates at its bond to Me, changing the rest of the precursor"], "slab": "The slab was cut from the bulk crystal, with 4 atomic layers. The lowest 2 are held at the bulk's places. Here its cell has 52 Ti, 52 N, Al, 5 C, 13 H and O in all, on 1.16 nm², which makes 0.86 of the added species per nm².", "definition": "A binding energy is the energy that takes one electron out of that atom's core shell, with the other electrons relaxed and the nuclei held, as in the main line of an X-ray photoelectron spectrum (XPS). It counts from the Fermi level. For a shift from a gas, the clean face's work function is added. A shift is this line less the other, so that a positive one is a higher binding energy. Its initial-state part is the change in the depth of the shell's Kohn–Sham level without a hole, and its final-state part is the rest, which is negative where the hole is better screened. Satellites, multiplets and vibrations are left out.", "method": "Plane-wave PAW DFT in VASP 6.6.1, in r²SCAN, RPBE and PBEsol, all on that one structure, with a cutoff of 450 eV, real-space projectors, Gaussian smearing of 0.15 eV, a Γ-centred 3×3 mesh, and the Coulomb kernel cut off across the vacuum. The PAW files are Ti_sv, N_GW, Al_GW, C, H and O. Each energy is the difference of two self-consistent total energies, with and without the hole (ΔSCF). The hole is spherical and has no spin, and the rest of the core is frozen. The runs have no spin. The electron goes to the Fermi level. Our own classical correction, for a charge and its mirror image with the calculated dipole, takes out the repulsion of the hole's periodic images. Charges are Bader's, from critic2, and count the hole's own. They're only a rough guide to a shift, since a hole makes its atom's basin swell, and the border between two atoms of one element moves easily. So a species' gain of Bader electrons overstates what the hole draws from the slab, most of all where its atom is bonded to the surface. A bond here is a distance within about 0.4 Å of the sum of two covalent radii. For H that is 0.3 Å, so a line's fragment may be named without an H that bridges to the surface.", "scale": "The calculation gives only differences, so each functional is made to match one measured line of each element, which no shift depends on: Al 2p3/2 at 72.7 eV from the Fermi level in aluminium (as given by Preobrajenski et al., 2021); O 1s at 539.9 eV in H2O gas (as given by Ozaki et al., 2016); C 1s at 290.84 eV in CH4 gas (as given by Wang and Chong, 2025); Ti 2p3/2 at 453.8 eV from the Fermi level in titanium (as given by the X-Ray Data Booklet); N 1s at 405.52 eV in NH3 gas (as given by Jana and Herbert, 2023).", "known_errors": "Our lab check was on faces of metals, clean and with atoms or small molecules. r²SCAN missed 19 measured shifts of the substrate's own top atoms by 0.07 eV on average, or 20% of their mean size (RPBE by 0.06 eV and PBEsol by 0.06 eV), and by 0.1 at most, and had the right sign in 15 of the 15 of 0.2 eV or more. It missed 34 binding energies by 0.20 eV on average, or 0.05% (RPBE by 0.26 eV and PBEsol by 0.27 eV), and by 0.7 at most. In a change of those from one species or surface to another it missed by 0.29 eV, or 23% of the changes' mean size. That met our own marks. It had no case like this one, with such a species on this sort of substrate, so these values' errors may be larger. The scale of Al and Ti is set in a metallic crystal, and carries over to other materials less well. On such scales r²SCAN's binding energies of gases were off from measurements by -0.1 to +0.1 eV for Sn, -1.2 to -0.3 eV for Ti, -1.1 to -0.3 eV for Cr, +0.3 to +0.4 eV for Fe and +0.2 to +0.9 eV for Co (at most 0.3%), and no other element was tested. A distance between such a line and another element's has that error too, and shifts between like compounds should be surer. On the molecules by which we chose the PAW files, r²SCAN's shifts differed on average from those of all-electron PySCF, whose whole core relaxes, by 0.15 eV for Al (6%; 6 molecules; 0.09 eV in the final-state part alone), 0.03 eV for O (2%; 8 molecules; 0.05 eV in the final-state part alone), 0.05 eV for C (1%; 10 molecules; 0.03 eV in the final-state part alone), 0.09 eV for Ti (3%; 3 molecules; 0.10 eV in the final-state part alone) and 0.04 eV for N (1%; 8 molecules; 0.02 eV in the final-state part alone). In tests on Al, Cu or Ru, a line moved by 0.02 eV on average and 0.07 at most with the holes twice as far apart, at the same coverage (6 holes, in PBEsol); by 0.01 eV on average and 0.02 at most with a finer k-mesh (6 holes, in PBEsol); by 0.04 eV on average and 0.14 at most with a cutoff of 600 eV and exact projectors (6 holes, in r²SCAN). At the top of a tall species the holes' distance moved one by 0.11 eV. No thicker slab of a metal was tested. No shift of a surface species from a free molecule was checked against measurements, and such a one also has the error of the face's vacuum level. The lines are for this coverage, and include the field of the species in the other cells. In three PBEsol tests outside metals, a quarter of the coverage moved a line by 0.14 to 0.37 eV, or 14 to 27% of the species' change to the vacuum level. A line also depends on its structure: bonds 0.02 Å shorter moved one molecule's Hf 4f by 0.22 eV.", "doubts_on_the_structure": ["The program warned of the electronic state or energy of the path's end (density in vacuum)."], "substrate": {"about": "Its own lines are of a hole in a supercell of 128 atoms of the bulk crystal, at the slab's calculated lattice. The scales' crystals have lattices of their own, so even a pure metal's line can differ a little from the one that sets its scale.", "binding_energy_eV": {"Ti 2p3/2": {"r²SCAN": 454.73, "RPBE": 454.75, "PBEsol": 454.76}, "N 1s": {"r²SCAN": 397.22, "RPBE": 397.22, "PBEsol": 397.43}}, "clean_face's_work_function_eV": {"r²SCAN": 2.71, "RPBE": 2.63, "PBEsol": 2.91}, "work_function_with_the_species_in_r²SCAN_eV": 2.85}, "lines": [{"line": "Al 2p3/2", "atom": "Al1", "which_is": "Al in C4H10AlO, bonded to O and C, and to 2 N and 2 Ti of the surface", "atoms_like_it_with_itself": 1, "bond_lengths_ang": {"O": [1.73], "C": [1.95], "surface N": [1.99, 2.06], "surface Ti": [2.51, 2.52]}, "height_over_the_clean_face's_outermost_heavy_atom_ang": 1.7, "binding_energy_eV": {"r²SCAN": 74.16, "RPBE": 74.06, "PBEsol": 73.94}, "shifts": [{"from": "free AlMe2(OiPr)'s Al bonded to O and 2 C", "eV": {"r²SCAN": -2.57, "RPBE": -2.66, "PBEsol": -2.53}, "initial-state_part_in_r²SCAN_eV": 0.07, "final-state_part_in_r²SCAN_eV": -2.64}], "in_r²SCAN": {"bader_charge_without_and_with_the_hole_e": [2.33, 2.37], "species'_gain_of_bader_electrons_with_the_hole": 0.76, "correction_for_the_hole's_images_already_included_eV": -0.01}}, {"line": "O 1s", "atom": "O2", "which_is": "O in C4H10AlO, bonded to C and Al, and to Ti of the surface", "atoms_like_it_with_itself": 1, "bond_lengths_ang": {"C": [1.42], "Al": [1.73], "surface Ti": [2.24]}, "height_over_the_clean_face's_outermost_heavy_atom_ang": 2.1, "doubt": "With a hole in every cell the work function is under 2 eV, so the species probably draws too many electrons. In one such test, putting the holes twice as far apart cut those by 30%, and the line by 0.11 eV.", "binding_energy_eV": {"r²SCAN": 532.52, "RPBE": 532.38, "PBEsol": 532.48}, "shifts": [{"from": "free AlMe2(OiPr)'s O bonded to C and Al", "eV": {"r²SCAN": -1.57, "RPBE": -1.69, "PBEsol": -1.54}, "initial-state_part_in_r²SCAN_eV": 0.44, "final-state_part_in_r²SCAN_eV": -2.01}], "in_r²SCAN": {"bader_charge_without_and_with_the_hole_e": [-1.39, -0.81], "species'_gain_of_bader_electrons_with_the_hole": 0.39, "correction_for_the_hole's_images_already_included_eV": -0.05}}, {"line": "C 1s", "atom": "C3", "which_is": "C in CH3, bonded to 3 H, and to Ti of the surface", "atoms_like_it_with_itself": 1, "bond_lengths_ang": {"H": [1.1, 1.1, 1.1], "surface Ti": [2.17]}, "height_over_the_clean_face's_outermost_heavy_atom_ang": 2.3, "doubt": "With a hole in every cell the work function is under 2 eV, so the species probably draws too many electrons. In one such test, putting the holes twice as far apart cut those by 30%, and the line by 0.11 eV.", "binding_energy_eV": {"r²SCAN": 283.22, "RPBE": 283.2, "PBEsol": 283.18}, "shifts": [{"from": "free AlMe2(OiPr)'s C bonded to 3 H and Al", "eV": {"r²SCAN": -3.65, "RPBE": -3.74, "PBEsol": -3.59}, "initial-state_part_in_r²SCAN_eV": -1.12, "final-state_part_in_r²SCAN_eV": -2.53}], "in_r²SCAN": {"bader_charge_without_and_with_the_hole_e": [-0.43, -1.19], "species'_gain_of_bader_electrons_with_the_hole": 0.49, "correction_for_the_hole's_images_already_included_eV": -0.04}}, {"line": "C 1s", "atom": "C4", "which_is": "C in C4H10AlO, bonded to 3 H and Al", "atoms_like_it_with_itself": 1, "bond_lengths_ang": {"H": [1.09, 1.09, 1.1], "Al": [1.95]}, "height_over_the_clean_face's_outermost_heavy_atom_ang": 2.9, "doubt": "With a hole in every cell the work function is under 2 eV, so the species probably draws too many electrons. In one such test, putting the holes twice as far apart cut those by 30%, and the line by 0.11 eV.", "binding_energy_eV": {"r²SCAN": 284.81, "RPBE": 284.73, "PBEsol": 284.72}, "shifts": [{"from": "free AlMe2(OiPr)'s C bonded to 3 H and Al", "eV": {"r²SCAN": -2.06, "RPBE": -2.21, "PBEsol": -2.05}, "initial-state_part_in_r²SCAN_eV": 0.07, "final-state_part_in_r²SCAN_eV": -2.13}], "in_r²SCAN": {"bader_charge_without_and_with_the_hole_e": [-0.71, -1.43], "species'_gain_of_bader_electrons_with_the_hole": 0.48, "correction_for_the_hole's_images_already_included_eV": -0.04}}, {"line": "C 1s", "atom": "C5", "which_is": "C in C4H10AlO, bonded to H, O and 2 C", "atoms_like_it_with_itself": 1, "bond_lengths_ang": {"H": [1.1], "O": [1.42], "C": [1.52, 1.52]}, "height_over_the_clean_face's_outermost_heavy_atom_ang": 3.0, "doubt": "With a hole in every cell the work function is under 2 eV, so the species probably draws too many electrons. In one such test, putting the holes twice as far apart cut those by 30%, and the line by 0.11 eV.", "binding_energy_eV": {"r²SCAN": 287.6, "RPBE": 287.46, "PBEsol": 287.43}, "shifts": [{"from": "free AlMe2(OiPr)'s C bonded to H, O and 2 C", "eV": {"r²SCAN": -1.59, "RPBE": -1.7, "PBEsol": -1.6}, "initial-state_part_in_r²SCAN_eV": 0.28, "final-state_part_in_r²SCAN_eV": -1.87}], "in_r²SCAN": {"bader_charge_without_and_with_the_hole_e": [0.6, -0.55], "species'_gain_of_bader_electrons_with_the_hole": 0.49, "correction_for_the_hole's_images_already_included_eV": -0.07}}, {"line": "C 1s", "atom": "C6", "which_is": "C in C4H10AlO, bonded to 3 H and C", "atoms_like_it_with_itself": 2, "bond_lengths_ang": {"H": [1.09, 1.09, 1.09], "C": [1.52]}, "height_over_the_clean_face's_outermost_heavy_atom_ang": 4.3, "doubt": "With a hole in every cell the work function is under 2 eV, so the species probably draws too many electrons. In one such test, putting the holes twice as far apart cut those by 30%, and the line by 0.11 eV. The hole draws much of an electron from the slab, although it lies over 4 Å above the surface. That state may be weak in a spectrum, whose main line would then lie higher.", "binding_energy_eV": {"r²SCAN": 286.41, "RPBE": 286.24, "PBEsol": 286.21}, "shifts": [{"from": "free AlMe2(OiPr)'s C bonded to 3 H and C", "eV": {"r²SCAN": -1.18, "RPBE": -1.39, "PBEsol": -1.2}, "initial-state_part_in_r²SCAN_eV": 0.26, "final-state_part_in_r²SCAN_eV": -1.44}], "in_r²SCAN": {"bader_charge_without_and_with_the_hole_e": [0.08, -1.18], "species'_gain_of_bader_electrons_with_the_hole": 0.65, "range_of_the_like_atoms'_initial-state_shifts_from_this_one_eV": [0.0, 0.06], "correction_for_the_hole's_images_already_included_eV": -0.04}}, {"line": "Ti 2p3/2", "atom": "Ti7", "which_is": "surface Ti bonded to 5 N, and to O and Al of the species", "atoms_like_it_with_itself": 1, "bond_lengths_ang": {"N": [2.0, 2.0, 2.05, 2.26, 2.29], "species O": [2.24], "species Al": [2.51]}, "height_over_the_clean_face's_outermost_heavy_atom_ang": -0.1, "binding_energy_eV": {"r²SCAN": 454.5, "RPBE": 454.52, "PBEsol": 454.52}, "shifts": [{"from": "the substrate's own line", "eV": {"r²SCAN": -0.23, "RPBE": -0.24, "PBEsol": -0.24}, "initial-state_part_in_r²SCAN_eV": -0.28, "final-state_part_in_r²SCAN_eV": 0.05}], "in_r²SCAN": {"bader_charge_without_and_with_the_hole_e": [1.77, 1.4], "correction_for_the_hole's_images_already_included_eV": 0.0}}, {"line": "N 1s", "atom": "N8", "which_is": "surface N bonded to 5 Ti, and to Al of the species", "atoms_like_it_with_itself": 2, "bond_lengths_ang": {"Ti": [2.23, 2.24, 2.26, 2.26, 2.26], "species Al": [1.99]}, "height_over_the_clean_face's_outermost_heavy_atom_ang": 0.2, "binding_energy_eV": {"r²SCAN": 396.97, "RPBE": 396.95, "PBEsol": 397.18}, "shifts": [{"from": "the substrate's own line", "eV": {"r²SCAN": -0.24, "RPBE": -0.26, "PBEsol": -0.26}, "initial-state_part_in_r²SCAN_eV": -0.25, "final-state_part_in_r²SCAN_eV": 0.01}], "in_r²SCAN": {"bader_charge_without_and_with_the_hole_e": [-1.94, -1.58], "range_of_the_like_atoms'_initial-state_shifts_from_this_one_eV": [0.0, 0.06], "correction_for_the_hole's_images_already_included_eV": 0.0}}, {"line": "Ti 2p3/2", "atom": "Ti9", "which_is": "surface Ti bonded to 5 N, and to Al of the species", "atoms_like_it_with_itself": 1, "bond_lengths_ang": {"N": [1.99, 2.01, 2.02, 2.22, 2.24], "species Al": [2.52]}, "height_over_the_clean_face's_outermost_heavy_atom_ang": -0.2, "binding_energy_eV": {"r²SCAN": 454.37, "RPBE": 454.41, "PBEsol": 454.4}, "shifts": [{"from": "the substrate's own line", "eV": {"r²SCAN": -0.35, "RPBE": -0.35, "PBEsol": -0.36}, "initial-state_part_in_r²SCAN_eV": -0.44, "final-state_part_in_r²SCAN_eV": 0.09}], "in_r²SCAN": {"bader_charge_without_and_with_the_hole_e": [1.7, 1.32], "correction_for_the_hole's_images_already_included_eV": 0.0}}, {"line": "Ti 2p3/2", "atom": "Ti10", "which_is": "surface Ti bonded to 5 N, and to C of the species", "atoms_like_it_with_itself": 1, "bond_lengths_ang": {"N": [2.08, 2.09, 2.18, 2.26, 2.28], "species C": [2.17]}, "height_over_the_clean_face's_outermost_heavy_atom_ang": 0.1, "binding_energy_eV": {"r²SCAN": 455.05, "RPBE": 454.98, "PBEsol": 454.95}, "shifts": [{"from": "the substrate's own line", "eV": {"r²SCAN": 0.33, "RPBE": 0.22, "PBEsol": 0.19}, "initial-state_part_in_r²SCAN_eV": 0.36, "final-state_part_in_r²SCAN_eV": -0.03}], "in_r²SCAN": {"bader_charge_without_and_with_the_hole_e": [1.91, 1.52], "correction_for_the_hole's_images_already_included_eV": 0.0}}], "agreement_of_the_functionals": {"shifts_whose_sign_they_agree_on": 10, "shifts_whose_sign_they_disagree_on": 0, "their_mean_span": "0.11 eV, or 8% of the shifts' mean size"}, "clean_face's_top_atoms'_binding_energies_in_r²SCAN_eV": ["N bonded to 5 Ti, 0.0 Å deep: 396.83", "Ti bonded to 5 N, 0.2 Å deep: 454.80", "N bonded to 6 Ti, 2.2 Å deep: 397.44", "Ti bonded to 6 N, 2.2 Å deep: 454.55"], "structure": {"about": "In Å, with z along the outward normal. The atoms with lines are numbered, and the rest of the species and the slab's nearest atoms follow.", "cell_ang": [[10.77, 0.0, 0.0], [0.0, 10.77, 0.0], [0.0, 0.0, 22.0]], "atoms": ["Al1 0.00 0.00 0.00", "O2 -1.43 0.88 0.45", "C3 0.44 3.50 0.66", "C4 1.27 -0.87 1.20", "C5 -2.50 0.62 1.35", "C6 -1.97 0.06 2.65", "Ti7 -1.48 0.95 -1.79", "N8 0.74 1.12 -1.47", "Ti9 1.37 -0.99 -1.86", "Ti10 0.39 3.36 -1.51", "H 0.96 2.65 1.14", "H -0.58 3.53 1.05", "H 0.96 4.41 0.98", "H 2.21 -1.18 0.73", "H 0.84 -1.76 1.67", "H 1.55 -0.17 1.99", "C -3.28 1.90 1.57", "H -4.13 1.73 2.23", "H -3.68 2.30 0.63", "H -2.63 2.66 2.00", "H -3.17 -0.12 0.88", "H -1.45 -0.89 2.49", "H -1.27 0.76 3.11", "H -2.78 -0.13 3.36", "N 1.21 -0.85 -3.84", "N -3.41 0.41 -1.69", "N -1.74 2.93 -1.71", "N 1.66 -2.96 -1.68", "N 3.31 -0.46 -1.69", "N -1.29 0.82 -3.82", "N -0.80 -1.21 -1.47", "N -0.04 5.38 -1.67", "N 2.44 3.69 -1.68", "Ti 2.89 1.64 -1.79", "Ti 0.76 1.22 -3.72", "N 0.37 3.28 -3.79", "Ti -3.85 2.50 -1.83", "Ti 1.62 -2.93 -3.84", "Ti 3.27 -0.44 -3.84", "Ti -3.34 0.40 -3.83", "Ti -1.67 2.88 -3.83", "Ti 3.75 -2.55 -1.84", "Ti -0.85 -1.23 -3.75", "Ti 2.04 5.78 -1.82", "Ti -2.12 4.95 -1.82", "Ti -0.45 -3.37 -1.80", "Ti -2.96 -1.69 -1.80", "Ti -0.04 5.33 -3.82"]}, "run_times": ["the ground state of a slab in VASP, in PBEsol and then RPBE and then r²SCAN (124 atoms): 2,166 s on 16 vCPUs (AMD EPYC).", "a core hole of a slab in VASP, in PBEsol and then RPBE and then r²SCAN, 10 runs (124 atoms): 2,407 to 4,843 s each on 16 vCPUs (AMD EPYC)."]}